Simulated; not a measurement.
{"series": "Cl adatoms on faces of Al", "what_changes": "the face", "about": "These values are gathered from the members' own records, and the series may have further members that aren't given here. A pair of members is compared in the methods that have both. The methods disagree on it if two put it in opposite orders, each by more than any stated margin, and it's otherwise too close to tell if one is within that margin. Signs are counted likewise. A percentage is null where the mean size is within the margin. Agreement between methods doesn't show that they're right.", "quantities": [{"quantity": "barrier for hopping, in the easiest direction, in eV", "methods_and_checks": ["Plane-wave PAW in the DFT code. Sites and paths were searched on a learned potential that was corrected to each member's first method, and were converged in every semilocal one, while any hybrid's values are single points. A barrier for hopping is the highest saddle on the lowest route that was found from the adatom's lowest site to a copy of it, less that site's energy. On flat faces, mostly of metals, r²SCAN+rVV10's barriers have a median error of 26% against 87 measurements, which misses our mark of 20%."], "members": [{"member": "Al(100)", "r²SCAN+rVV10": 0.049, "PBEsol": 0.092, "RPBE": 0.031}, {"member": "Al(110)", "r²SCAN+rVV10": 0.14, "PBEsol": 0.085, "RPBE": 0.179}, {"member": "Al(111)", "r²SCAN+rVV10": 0.17, "PBEsol": 0.1, "RPBE": 0.212}], "agreement": {"margin": 0.02, "all methods": {"on_each_member's_sign": {"agree": 3, "disagree": 0}, "on_each_pair's_order": {"agree": 0, "disagree": 0, "too_close_to_tell": 3}}, "PBEsol against r²SCAN+rVV10": {"on_each_member's_sign": {"agree": 3, "disagree": 0}, "on_each_pair's_order": {"agree": 0, "disagree": 0, "too_close_to_tell": 3}, "mean_difference": -0.0273, "mean_absolute_difference_as_percent_of_the_mean_size": 46.8, "mean_absolute_difference_in_changes_between_members_as_percent_of_their_mean_size": 93.4}, "RPBE against r²SCAN+rVV10": {"on_each_member's_sign": {"agree": 3, "disagree": 0}, "on_each_pair's_order": {"agree": 3, "disagree": 0}, "mean_difference": 0.021, "mean_absolute_difference_as_percent_of_the_mean_size": 27.6, "mean_absolute_difference_in_changes_between_members_as_percent_of_their_mean_size": 49.6}}}, {"quantity": "adsorption energy, in eV", "methods_and_checks": ["Plane-wave PAW in the DFT code. Sites and paths were searched on a learned potential that was corrected to each member's first method, and were converged in every semilocal one, while any hybrid's values are single points. An adsorption energy is from the clean slab and the free atom, and is negative where the atom binds. Against 26 measured adsorption energies of metal atoms, nearly all on metals, r²SCAN+rVV10's median error is 26% (0.53 eV; always guessing the measured median gives 15%), and it binds too strongly in 21. That misses our mark of 10%."], "members": [{"member": "Al(100)", "r²SCAN+rVV10": -3.513, "PBEsol": -3.679, "RPBE": -3.149}, {"member": "Al(110)", "r²SCAN+rVV10": -4.023, "PBEsol": -4.035, "RPBE": -3.631}, {"member": "Al(111)", "r²SCAN+rVV10": -3.632, "PBEsol": -3.726, "RPBE": -3.319}], "agreement": {"margin": 0.02, "all methods": {"on_each_member's_sign": {"agree": 3, "disagree": 0}, "on_each_pair's_order": {"agree": 3, "disagree": 0}}, "PBEsol against r²SCAN+rVV10": {"on_each_member's_sign": {"agree": 3, "disagree": 0}, "on_each_pair's_order": {"agree": 3, "disagree": 0}, "mean_difference": -0.0907, "mean_absolute_difference_as_percent_of_the_mean_size": 2.4, "mean_absolute_difference_in_changes_between_members_as_percent_of_their_mean_size": 30.2}, "RPBE against r²SCAN+rVV10": {"on_each_member's_sign": {"agree": 3, "disagree": 0}, "on_each_pair's_order": {"agree": 3, "disagree": 0}, "mean_difference": 0.356, "mean_absolute_difference_as_percent_of_the_mean_size": 9.6, "mean_absolute_difference_in_changes_between_members_as_percent_of_their_mean_size": 15.5}}}]}